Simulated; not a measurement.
{"material": "amorphous SiO₂/largely crystalline HfO₂ with an oxide layer of 75% Pa and 25% Eu", "family": "dipole layers between amorphous silica and largely crystalline hafnia", "design": {"dopant": "Pa", "codopant": "Eu", "share": 25}, "added_cations_1e14_per_cm2": {"Eu": 1.81, "Pa": 5.44}, "method": "Learned potentials made this structure. NEP89 quenched the two films, and PET-MAD relaxed them, and then, with every mass set to 25 u, melted the middle of the stack at 5000 K, held it at 3200 K for 4.5 ps, cooled it to 1400 K in 9 ps and then to 100 K, and relaxed it. r²SCAN in VASP at 420 eV (PAW, Γ point, dipole correction) then relaxed it for up to 12 steps, towards 0.12 eV/Å. Atoms tagged 0 stayed where the potentials put them, and those tagged 2 moved as one body. A threshold shift is the vacuum step of a blank, which is the same stack with a layer of HfO₂, less this stack's. The learned potential is poor for open 4f shells, so it melted Y in place of Eu, and only the DFT relaxation tells the two apart. There Eu is trivalent, with its 4f electrons held in the core, so their levels are left out of the gap. Our DFT code has no PAW file of Eu, Gd or Yb with 4f in the core, so VASP calculated these cells. The undoped ones are our DFT code's.", "check_against_measurements": "This method missed its check: for six elements, differences between mean shifts were 0.32 V off, where 0.25 was allowed and predicting no change gives 0.44. That supports a large change's direction, and not its size. The other quantities are unchecked. No measured shift was compared for Eu. No measured shift was compared for Pa.", "limits": "There is no silicon channel, gate metal or fixed charge, and the layer was put at the interface by hand. The potentials have no explicit long-range electrostatics. PET-MAD's energies favour large dipoles more than r²SCAN's do, so it probably exaggerates differences between layers. The slab's free faces can set its gap. The melt's height is fixed by an assumed volume for each oxide, which the added thickness mostly repeats.", "note": "This is one small glass. Its step scatters from glass to glass by 0.6 to 1.2 V, depending on the layer, so only the mean of many is a prediction. A state's shares are of its weight inside VASP's PAW spheres, and another division would give other shares.", "zero_of_the_shifts": "The blank only adds HfO₂ to HfO₂, which should shift nothing, yet its vacuum step lies 0.26 ± 0.05 V from that of the stack with no layer, for an unknown cause. So the zero of these shifts is unsure by about that much, and those from the blank were mostly more negative than the measured ones.", "threshold_shift_of_all_cells_V": {"mean": -0.34, "standard_error": 0.055, "cells": 128, "mean_from_the_stack_with_no_layer": -0.075}, "r2SCAN": {"vacuum_step_hafnia_less_silica_eV": -1.951, "slab_gap_eV": 3.029, "highest_filled_state_shares": {"O": 0.91, "Si": 0.0, "Hf": 0.0, "Pa": 0.05, "Eu": 0.04}, "lowest_empty_state_shares": {"O": 0.03, "Si": 0.0, "Hf": 0.02, "Pa": 0.95, "Eu": 0.0}, "threshold_shift_V": 0.325, "largest_force_left_eV_per_angstrom": 0.265, "dopants": {"Eu": {"effective_coordination_number": 4.86, "oxygen_bond_angstrom": 2.281, "share_of_its_oxygens_on_Si": 0.75, "share_of_its_oxygens_on_Hf": 0.25}, "Pa": {"effective_coordination_number": 5.73, "oxygen_bond_angstrom": 2.201, "share_of_its_oxygens_on_Si": 0.3, "share_of_its_oxygens_on_Hf": 0.63}}, "Si_O_Si_bridges": 41, "oxygens_on_one_Si": 14, "O_O_bonds": 0}, "structure_from_the_learned_potentials": {"cell_angstrom": [10.5, 10.5, 30.0], "elements": "O Si O O O O O O O O O O O Si Si Si O O Si Si O O O O Si Si O Si Si O Si O Si O O O O Si O Si Si O O O Si O O O O O Si O O O O O O O Si O Si O Si O O Si Si Si Si O O O O Hf O O O Hf O O O Hf O O Hf O O Hf Hf O O Hf O O O O Hf O O O O Hf Hf O Hf O Hf Hf O Hf O O O Hf O O Hf O O Hf O O O Hf Hf O Hf O O O O Hf Hf O O Hf O O O O O Hf O O Pa Pa Pa O O O O O O O O Pa O Pa O Pa O Eu O O O O Eu O O O", "tags": "10011000111011110011001000001110011011000111110101101001111000011100110012112122211122112221111112212122222121121222112122112111221221122111222111111111111111111111111111", "positions_angstrom": [[4.727, 5.043, 17.232], [8.002, 7.991, 6.254], [7.133, 3.147, 7.625], [7.824, 6.639, 9.769], [3.658, 3.815, 10.42], [8.863, 3.274, 5.718], [6.727, 7.056, 5.868], [1.797, 2.548, 8.704], [1.61, 7.816, 12.536], [2.991, 9.836, 12.767], [3.673, 8.459, 10.642], [3.029, 1.208, 6.79], [9.688, 10.068, 12.229], [6.062, 5.921, 17.106], [9.917, 4.146, 11.766], [2.457, 8.87, 11.612], [7.755, 9.486, 5.593], [6.931, 1.698, 5.368], [4.161, 3.15, 11.82], [3.271, 0.873, 13.12], [6.109, 5.636, 8.001], [7.339, 0.576, 7.729], [0.144, 3.492, 10.469], [2.779, 5.827, 8.606], [5.842, 5.8, 6.413], [6.678, 1.872, 8.496], [9.803, 2.257, 8.173], [6.895, 0.259, 6.17], [4.86, 9.15, 9.733], [0.334, 4.76, 20.886], [1.411, 6.224, 12.328], [10.271, 7.116, 8.386], [10.006, 3.238, 6.855], [1.326, 9.423, 10.609], [4.181, 7.892, 14.497], [5.298, 10.439, 6.172], [5.062, 5.891, 10.299], [7.239, 2.741, 11.538], [10.113, 4.796, 7.3], [2.876, 5.554, 7.006], [8.895, 7.682, 9.044], [7.133, 2.126, 10.018], [5.778, 3.301, 11.964], [3.377, 3.7, 13.164], [10.318, 9.936, 10.756], [10.42, 3.386, 13.124], [8.03, 8.326, 7.839], [2.49, 5.905, 11.186], [1.516, 6.285, 6.421], [2.433, 4.995, 16.145], [5.762, 8.178, 14.899], [4.183, 9.732, 8.338], [7.811, 1.58, 12.518], [0.881, 2.665, 6.206], [4.234, 6.1, 6.283], [9.252, 8.898, 10.065], [4.453, 1.023, 14.214], [5.858, 9.967, 10.693], [3.509, 5.391, 10.051], [3.01, 3.944, 6.813], [10.464, 6.344, 6.962], [6.355, 4.455, 5.598], [4.367, 0.51, 7.376], [10.442, 5.691, 11.86], [10.452, 0.928, 10.156], [6.222, 6.512, 9.34], [2.219, 2.569, 7.124], [7.271, 3.165, 6.012], [0.342, 2.296, 9.412], [5.719, 7.983, 9.038], [9.401, 7.14, 5.956], [5.075, 1.674, 8.278], [7.471, 7.254, 20.899], [9.087, 10.115, 24.204], [1.852, 7.422, 19.067], [9.273, 1.941, 18.947], [5.587, 8.652, 22.81], [9.151, 5.906, 20.57], [2.087, 0.875, 22.624], [2.088, 3.4, 22.812], [7.338, 0.909, 24.579], [7.29, 8.38, 19.241], [0.438, 2.11, 21.025], [0.512, 1.975, 15.762], [7.336, 7.533, 23.1], [3.836, 6.16, 24.571], [5.949, 9.495, 15.852], [3.157, 4.025, 17.831], [2.088, 10.117, 24.205], [3.838, 8.968, 24.631], [9.085, 0.869, 22.621], [5.476, 0.614, 20.406], [9.445, 7.114, 18.935], [1.828, 2.134, 18.772], [2.137, 9.995, 18.856], [3.786, 7.187, 20.834], [8.85, 0.619, 20.532], [3.838, 0.909, 24.575], [2.088, 8.65, 22.813], [2.965, 10.271, 16.237], [5.588, 6.126, 22.618], [1.971, 5.989, 20.435], [3.837, 2.284, 23.104], [9.087, 3.395, 22.815], [5.587, 4.869, 24.2], [7.334, 3.719, 24.63], [3.836, 7.536, 23.102], [0.223, 3.335, 19.438], [7.336, 8.967, 24.627], [1.589, 0.856, 17.086], [3.08, 2.47, 16.483], [0.338, 3.716, 24.63], [7.513, 4.695, 20.975], [5.588, 10.118, 24.204], [9.089, 8.646, 22.812], [0.334, 6.157, 24.58], [8.654, 9.887, 16.68], [3.593, 4.729, 19.885], [9.091, 6.119, 22.619], [2.182, 0.851, 20.517], [2.082, 6.124, 22.621], [3.838, 3.719, 24.63], [8.112, 8.026, 17.079], [0.339, 8.826, 19.223], [0.337, 7.53, 23.105], [0.111, 9.962, 17.257], [3.639, 8.541, 19.256], [3.768, 9.986, 20.746], [0.338, 8.966, 24.632], [7.337, 6.16, 24.571], [9.149, 4.547, 18.835], [2.087, 4.868, 24.203], [7.336, 2.282, 23.105], [0.286, 7.348, 21.009], [7.408, 4.992, 16.919], [0.338, 2.281, 23.104], [5.587, 3.402, 22.81], [6.645, 8.381, 13.586], [1.421, 4.798, 18.569], [6.234, 6.569, 18.629], [5.59, 0.876, 22.623], [9.087, 4.867, 24.204], [0.335, 0.907, 24.576], [6.069, 6.846, 15.797], [1.766, 3.554, 14.632], [5.648, 5.125, 20.484], [7.443, 2.814, 17.842], [7.174, 9.927, 20.698], [1.672, 5.715, 13.845], [8.706, 10.465, 14.844], [8.312, 3.984, 11.584], [10.129, 4.616, 15.891], [4.94, 1.221, 18.475], [0.333, 10.154, 20.672], [5.509, 9.21, 18.967], [4.895, 0.839, 16.333], [5.971, 3.612, 19.093], [9.481, 6.026, 17.012], [0.603, 7.358, 16.317], [2.564, 7.281, 15.642], [7.425, 0.716, 17.51], [9.934, 1.221, 13.69], [3.622, 7.769, 17.276], [8.918, 9.616, 19.051], [3.751, 1.585, 11.739], [3.854, 2.012, 20.992], [7.331, 9.89, 12.288], [1.826, 1.475, 13.597], [7.246, 1.899, 20.892], [6.172, 2.598, 16.246]]}, "structure_after_r2SCAN": {"cell_angstrom": [10.5, 10.5, 30.0], "elements": "O Si O O O O O O O O O O O Si Si Si O O Si Si O O O O Si Si O Si Si O Si O Si O O O O Si O Si Si O O O Si O O O O O Si O O O O O O O Si O Si O Si O O Si Si Si Si O O O O Hf O O O Hf O O O Hf O O Hf O O Hf Hf O O Hf O O O O Hf O O O O Hf Hf O Hf O Hf Hf O Hf O O O Hf O O Hf O O Hf O O O Hf Hf O Hf O O O O Hf Hf O O Hf O O O O O Hf O O Pa Pa Pa O O O O O O O O Pa O Pa O Pa O Eu O O O O Eu O O O", "tags": "10011000111011110011001000001110011011000111110101101001111000011100110012112122211122112221111112212122222121121222112122112111221221122111222111111111111111111111111111", "positions_angstrom": [[4.178, 5.292, 16.669], [8.002, 7.991, 6.254], [7.133, 3.147, 7.625], [7.835, 6.644, 9.788], [3.697, 3.802, 10.328], [8.863, 3.274, 5.718], [6.727, 7.056, 5.868], [1.797, 2.548, 8.704], [1.532, 7.796, 12.385], [3.017, 9.772, 12.601], [3.666, 8.345, 10.544], [3.029, 1.208, 6.79], [9.783, 9.928, 12.19], [5.7, 5.852, 16.794], [9.866, 4.165, 11.693], [2.441, 8.802, 11.471], [7.755, 9.486, 5.593], [6.931, 1.698, 5.368], [4.131, 3.112, 11.73], [3.231, 0.813, 12.939], [6.109, 5.636, 8.001], [7.339, 0.576, 7.729], [0.093, 3.567, 10.379], [2.779, 5.827, 8.606], [5.842, 5.8, 6.413], [6.678, 1.872, 8.496], [9.803, 2.257, 8.173], [6.895, 0.259, 6.17], [4.853, 9.121, 9.697], [-0.065, 4.565, 20.593], [1.369, 6.206, 12.25], [10.271, 7.116, 8.386], [10.006, 3.238, 6.855], [1.347, 9.4, 10.443], [3.911, 7.594, 14.394], [5.298, 10.439, 6.172], [5.065, 5.901, 10.305], [7.204, 2.721, 11.518], [10.113, 4.796, 7.3], [2.876, 5.554, 7.006], [8.895, 7.682, 9.044], [7.134, 2.14, 10.002], [5.738, 3.24, 11.958], [3.306, 3.634, 13.062], [10.357, 9.929, 10.692], [10.443, 3.353, 12.992], [8.03, 8.326, 7.839], [2.475, 5.821, 11.17], [1.516, 6.285, 6.421], [1.982, 4.722, 16.097], [5.504, 7.988, 14.604], [4.183, 9.732, 8.338], [7.791, 1.528, 12.443], [0.881, 2.665, 6.206], [4.234, 6.1, 6.283], [9.236, 8.947, 10.008], [4.411, 1.011, 14.029], [5.8, 9.996, 10.646], [3.524, 5.386, 10.026], [3.01, 3.944, 6.813], [10.464, 6.344, 6.962], [6.355, 4.455, 5.598], [4.367, 0.51, 7.376], [10.373, 5.712, 11.818], [10.468, 0.982, 10.234], [6.231, 6.508, 9.342], [2.219, 2.569, 7.124], [7.271, 3.165, 6.012], [0.341, 2.315, 9.403], [5.75, 7.979, 9.014], [9.401, 7.14, 5.956], [5.075, 1.674, 8.278], [7.026, 7.046, 20.586], [8.72, 9.96, 23.869], [1.592, 7.293, 18.872], [8.938, 1.828, 18.65], [5.22, 8.496, 22.476], [8.792, 5.716, 20.206], [1.72, 0.719, 22.289], [1.721, 3.244, 22.478], [6.971, 0.753, 24.245], [7.014, 8.295, 18.959], [0.014, 1.893, 20.698], [0.374, 1.917, 15.552], [6.969, 7.378, 22.766], [3.469, 6.004, 24.237], [5.691, 9.327, 15.538], [3.104, 3.864, 17.704], [1.721, 9.961, 23.871], [3.471, 8.812, 24.297], [8.718, 0.714, 22.286], [5.184, 0.398, 20.158], [8.974, 7.022, 18.683], [1.507, 1.91, 18.53], [1.862, 9.826, 18.515], [3.559, 7.047, 20.548], [8.664, 0.468, 20.172], [3.471, 0.754, 24.241], [1.721, 8.494, 22.478], [2.914, 10.267, 16.054], [5.221, 5.97, 22.284], [1.584, 5.798, 20.179], [3.47, 2.129, 22.77], [8.72, 3.239, 22.481], [5.22, 4.713, 23.866], [6.967, 3.564, 24.296], [3.469, 7.38, 22.768], [-0.061, 3.182, 19.111], [6.969, 8.812, 24.292], [1.427, 0.727, 16.835], [2.943, 2.356, 16.364], [-0.028, 3.561, 24.296], [7.106, 4.47, 20.188], [5.221, 9.962, 23.869], [8.722, 8.491, 22.478], [-0.032, 6.002, 24.246], [8.377, 9.836, 16.393], [3.264, 4.601, 19.923], [8.724, 5.963, 22.285], [1.844, 0.651, 20.216], [1.715, 5.968, 22.287], [3.471, 3.563, 24.295], [7.846, 7.985, 16.782], [0.035, 8.638, 18.729], [-0.03, 7.374, 22.771], [-0.142, 9.919, 16.908], [3.341, 8.421, 18.994], [3.421, 9.822, 20.47], [-0.029, 8.81, 24.297], [6.97, 6.005, 24.237], [9.032, 4.468, 18.394], [1.72, 4.712, 23.869], [6.969, 2.126, 22.771], [-0.09, 7.133, 20.688], [6.989, 4.849, 16.883], [-0.029, 2.126, 22.77], [5.22, 3.246, 22.475], [6.35, 8.178, 13.274], [1.341, 4.554, 18.487], [5.759, 6.623, 18.284], [5.223, 0.72, 22.289], [8.72, 4.711, 23.869], [-0.032, 0.751, 24.241], [6.035, 6.692, 15.461], [1.666, 3.405, 14.473], [5.227, 5.311, 20.144], [6.863, 2.689, 18.059], [6.963, 9.774, 20.44], [1.634, 5.658, 13.766], [8.429, 10.241, 14.516], [8.261, 3.98, 11.598], [9.791, 4.697, 15.443], [4.999, 1.3, 18.355], [0.016, 9.923, 20.242], [5.222, 9.196, 18.747], [4.835, 0.721, 16.101], [5.074, 3.855, 18.539], [9.016, 5.973, 16.624], [0.379, 7.196, 16.458], [2.376, 6.892, 15.632], [7.139, 0.7, 17.078], [9.793, 1.158, 13.554], [3.407, 7.805, 17.078], [8.61, 9.547, 18.665], [3.676, 1.561, 11.569], [3.474, 1.808, 20.686], [7.33, 9.741, 12.199], [1.783, 1.382, 13.456], [6.881, 1.773, 20.342], [5.819, 2.6, 16.238]]}, "run_times": ["melt and quench of 2 cells with the learned potential PET-MAD, 64 runs (170 atoms): 2,748 to 5,863 s each on 4 vCPUs (AMD EPYC, Intel Xeon).", "r²SCAN relaxation in VASP, 128 runs (170 atoms): 1,240 to 6,112 s each on 16 vCPUs (AMD EPYC, Intel Xeon).", "HSE06 single point in VASP, 4 runs (170 atoms): 1,778 to 3,280 s each on 16 vCPUs (AMD EPYC)."]}